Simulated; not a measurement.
{"formula": "SrPt2Sb2", "space_group": "C2/m", "property": "Mössbauer parameters", "of": {"nucleus": "121Sb"}, "method": {"name": "r²SCAN", "program": "dft", "known_error": "In our tests its isomer shifts missed 16 measured ones by 0.5 mm/s on average, and its quadrupole couplings missed 83 measured ones of various elements, three of them Sb's, by 10% in the median."}, "notes": ["The parameters are for atoms at rest. Velocities are for the γ ray of 37.13 keV. The coupling is eQVzz, for the ground level's tabulated quadrupole moment Q of −543 mb (Stone, IAEA, INDC(NDS)-0833, 2021).", "The isomer shift is against InSb, from the density at the nucleus by a straight line that is fitted to the measured shifts of 16 sites. In our tests that line put InSb itself at +0.47 mm/s, and not at zero. How well it ranks similar crystals hasn't been tested.", "Spin–orbit coupling is left out, which can move the gradients at and beside Pt and Sb. In our tests it moved some heavy elements' by next to nothing, and Bi's in Bi₂Se₃ by over half."], "caution": "The crystal's structure or ground state is in some doubt; see the notes after the results.", "values": {"sites": {"Sb": {"isomer_shift_mm_per_s": 0.33, "quadrupole_coupling_mm_per_s": -7.67, "Vzz_1e21_V_per_m2": 17.5, "asymmetry": 0.21, "Vzz_axis": "at 82° to its shortest bond (to Pt)"}}}, "structure": {"cell": {"a": 6.394, "b": 6.989, "c": 6.137, "beta": 118.74}, "sites": [["Sr", "2a", 0, 0, 0], ["Pt", "4h", 0, 0.2053, 0.5], ["Sb", "4i", 0.3997, 0, 0.7179]], "relaxed_in": "r²SCAN", "starting_structure": "a calculated one from the Alexandria database"}, "ground_state": {"method": "r²SCAN", "program": "dft", "energy_above_hull_meV_per_atom": 54, "magnetic_order": "none"}, "notes_on_the_results": {"notes": ["By Löwdin's projections, Sb's valence shell holds 1.59 s and 3.40 p electrons, of which the p orbital along the axis of Vzz holds 1.01 electrons, and the two across it 1.20 each on average. These counts move charge from anions to cations, so they compare only between sites with like neighbours, and to about 0.03 electron. In our tests an imbalance of under 0.2 electron followed the gradient poorly. In a few test crystals an s electron was worth about −19 mm/s of shift, and a p electron +1.", "The remaining notes are on the crystal's structure and ground state.", "Another structure of this formula, one built by analogy with a form of SrPd₂Sb₂, in space group P4/nmm, lies 52 meV per atom below the crystal."]}, "run_times": {"this_property": ["r²SCAN single point with electric field gradients, 2 runs (5 atoms): 17 s (1,600 k-points) and 43 s (3,757 k-points) on 16 vCPUs (Intel Xeon).", "r²SCAN single point (5 atoms, 768 k-points): 57 s on 4 vCPUs (Intel Xeon).", "Together these used 20 vCPU-minutes."]}}